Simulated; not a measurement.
{"material": "amorphous Ti₀.₈Zr₀.₂O₂ on Ge", "family": "amorphous insulators on silicon, germanium and other cubic channels", "design": {"channel": "Ge", "host": "Ti", "guest": "Zr", "share": 0.2, "nitrogen": 0}, "what": "one periodic stack of amorphous Ti₀.₈Zr₀.₂O₂ and Ge(001), with two interfaces", "formula": "Ti32Zr8Ge88O96", "method": "A stack is periodic, with two abrupt interfaces on Ge(001), and has no native oxide, interlayer, hydrogen or fixed charge. The insulator has just enough extra anions to take the electrons of the faces' cut bonds. The insulator was melted and quenched between the faces by the learned potential PET-MAD, with every mass set to 25 u, under restraints that keep the channel whole, its back bonds free of anions, the anions apart and the film unpolarised. Then r²SCAN relaxed it for up to about eight steps at one k-point, with the channel's inner planes held, and lined up the two sides by the potentials at their atoms. The insulator's edges are medians over 6 cells of the glass alone, which PET-MAD quenched and r²SCAN relaxed. They are from PBE0 with 1/ε∞ of exact exchange, in one snapshot of PET-MAD's zero-point and 300 K vibrations. The channel's edges are HSE06's at r²SCAN's lattice, with the valence edge raised as spin–orbit coupling raises r²SCAN's. The code is our DFT code, but for the channel's lattice and spin–orbit shift and the glass's ε∞, which are VASP's.", "check_against_measurements": {"summary": "This method failed its check, against internal photoemission from one group on 12 channels and photoemission from seven groups on silicon. Between channels, a change in the insulator's conduction edge over the channel's valence edge was 0.68 eV off (root mean square), where 0.5 was allowed and predicting no change gives 0.70. A change of insulator was 0.69 eV off for electrons, against 0.64, and 0.87 for holes, against 0.92. Without silica, both were about twice as far off as predicting no change. Against internal photoemission, the conduction edges of insulators other than silica lay 0.5 eV too low on silicon, on average, and 0.5 eV too high on germanium. Barriers for holes were 0.7 eV too high on average, and Al₂O₃'s and HfO₂'s on silicon 0.9 to 2.3 eV too high. Nine of the alloy channels weren't compared, SiGe among them. The channel's gap, which the barrier for electrons subtracts, is unchecked, as are the density, the permittivity and the bonds.", "properties": {}}, "caveats": ["The potential feels no long-range field, and it sets where the ions near the interface end up, and so the interface's dipole. Melting eight pairs again in r²SCAN moved their mean barriers by up to 0.7 eV, and the standard errors leave that out.", "A stack has a gap if r²SCAN gives it over 0.3 eV at its one k-point. The others are averaged in, and the mean is unsound if they are the majority.", "By our own rule, a cell is partly crystallised if its cations' strongest Bragg peak is over half a perfect crystal's. Glassy ones have 0.15 to 0.4 of it, and some lie between.", "The hybrid's gaps of these glasses can miss those of real films by about 2 eV either way. Silica's is 9.9 eV against a measured 8.9 (Afanas'ev and Stesmans, 2000)."], "this_stack": {"electron_barrier_ev": 1.154, "hole_barrier_ev": 3.007, "r2scan_gap_at_one_k_point_ev": 0.788}, "mean_of_all_stacks": {"electron_barrier_ev": 1.219, "hole_barrier_ev": 2.943, "percent_with_a_gap": 90.0}, "partly_crystallised": false, "strongest_bragg_peak_of_the_cations": 0.254, "mean_atom_of_the_channel_faces": {"bonds_to_insulator_anions": 2.062, "bonds_to_insulator_cations": 0.0, "bonds_along_the_face": 0.0, "share_with_under_four_bonds": 0.0}, "largest_force_left_ev_angstrom": 0.113, "quench_ps": 14.7, "structure_from_learned_potential": {"lattice_angstrom": [[11.361, 0.0, 0.0], [0.0, 11.361, 0.0], [0.0, 0.0, 30.776]], "sites_fractional": [["Ge", 0.0146, 0.0274, 0.467], ["Ge", 0.2157, 0.2431, 0.4612], ["Ge", 0.9775, 0.4775, 0.4529], ["Ge", 0.2834, 0.7647, 0.4604], ["Ge", 0.4479, 0.0043, 0.4861], ["Ge", 0.7807, 0.2607, 0.4568], ["Ge", 0.5315, 0.5361, 0.4581], ["Ge", 0.7319, 0.7456, 0.4694], ["Ge", 0.123, 0.3754, 0.4091], ["Ge", 0.3735, 0.1272, 0.4229], ["Ge", 0.1261, 0.8779, 0.4221], ["Ge", 0.3928, 0.6389, 0.4098], ["Ge", 0.6297, 0.3756, 0.4178], ["Ge", 0.8852, 0.1206, 0.4118], ["Ge", 0.6113, 0.8953, 0.4227], ["Ge", 0.8683, 0.6347, 0.4178], ["Ge", 0.0004, 0.2495, 0.3659], ["Ge", 0.2509, 0.0003, 0.373], ["Ge", 0.002, 0.7545, 0.3724], ["Ge", 0.2568, 0.5058, 0.3696], ["Ge", 0.4996, 0.2497, 0.3731], ["Ge", 0.7493, 0.9953, 0.3713], ["Ge", 0.5157, 0.7649, 0.3674], ["Ge", 0.7502, 0.5031, 0.3701], ["Ge", 0.125, 0.125, 0.323], ["Ge", 0.375, 0.375, 0.323], ["Ge", 0.125, 0.625, 0.323], ["Ge", 0.375, 0.875, 0.323], ["Ge", 0.625, 0.125, 0.323], ["Ge", 0.875, 0.375, 0.323], ["Ge", 0.625, 0.625, 0.323], ["Ge", 0.875, 0.875, 0.323], ["Ge", 0.0, 0.0, 0.2769], ["Ge", 0.25, 0.25, 0.2769], ["Ge", 0.0, 0.5, 0.2769], ["Ge", 0.25, 0.75, 0.2769], ["Ge", 0.5, 0.0, 0.2769], ["Ge", 0.75, 0.25, 0.2769], ["Ge", 0.5, 0.5, 0.2769], ["Ge", 0.75, 0.75, 0.2769], ["Ge", 0.125, 0.375, 0.2307], ["Ge", 0.375, 0.125, 0.2307], ["Ge", 0.125, 0.875, 0.2307], ["Ge", 0.375, 0.625, 0.2307], ["Ge", 0.625, 0.375, 0.2307], ["Ge", 0.875, 0.125, 0.2307], ["Ge", 0.625, 0.875, 0.2307], ["Ge", 0.875, 0.625, 0.2307], ["Ge", 0.0, 0.25, 0.1846], ["Ge", 0.25, 0.0, 0.1846], ["Ge", 0.0, 0.75, 0.1846], ["Ge", 0.25, 0.5, 0.1846], ["Ge", 0.5, 0.25, 0.1846], ["Ge", 0.75, 0.0, 0.1846], ["Ge", 0.5, 0.75, 0.1846], ["Ge", 0.75, 0.5, 0.1846], ["Ge", 0.125, 0.125, 0.1384], ["Ge", 0.375, 0.375, 0.1384], ["Ge", 0.125, 0.625, 0.1384], ["Ge", 0.375, 0.875, 0.1384], ["Ge", 0.625, 0.125, 0.1384], ["Ge", 0.875, 0.375, 0.1384], ["Ge", 0.625, 0.625, 0.1384], ["Ge", 0.875, 0.875, 0.1384], ["Ge", 0.9999, 0.0012, 0.0911], ["Ge", 0.2513, 0.2454, 0.0891], ["Ge", 0.0028, 0.5, 0.0931], ["Ge", 0.2595, 0.7451, 0.0919], ["Ge", 0.4992, 0.9956, 0.0904], ["Ge", 0.7514, 0.2492, 0.0941], ["Ge", 0.4991, 0.4981, 0.0913], ["Ge", 0.7564, 0.7476, 0.0927], ["Ge", 0.1242, 0.3785, 0.0458], ["Ge", 0.3749, 0.1168, 0.0413], ["Ge", 0.1286, 0.8688, 0.0498], ["Ge", 0.3904, 0.6283, 0.042], ["Ge", 0.6239, 0.3672, 0.0486], ["Ge", 0.8787, 0.1369, 0.0465], ["Ge", 0.6287, 0.8633, 0.0466], ["Ge", 0.8879, 0.6302, 0.0468], ["Ge", 0.9675, 0.2943, 0.9989], ["Ge", 0.252, 0.9728, 0.9993], ["Ge", 0.0364, 0.7308, 0.999], ["Ge", 0.2378, 0.5199, 0.0025], ["Ge", 0.5245, 0.2258, 0.9987], ["Ge", 0.7325, 0.0187, 0.0088], ["Ge", 0.5586, 0.7076, 0.9942], ["Ge", 0.7573, 0.4966, 0.0103], ["O", 0.2432, 0.6673, 0.5039], ["O", 0.5646, 0.8709, 0.8466], ["Ti", 0.2821, 0.5816, 0.8473], ["Ti", 0.1011, 0.5512, 0.7699], ["O", 0.8135, 0.8305, 0.888], ["O", 0.5675, 0.9747, 0.6057], ["O", 0.8277, 0.5317, 0.5522], ["O", 0.7527, 0.1875, 0.5057], ["Ti", 0.1761, 0.7255, 0.5581], ["O", 0.7171, 0.5961, 0.7131], ["O", 0.0395, 0.394, 0.589], ["O", 0.4226, 0.5537, 0.8136], ["O", 0.3203, 0.2366, 0.8284], ["O", 0.3919, 0.0855, 0.5318], ["O", 0.5872, 0.5007, 0.5713], ["O", 0.1786, 0.6641, 0.7364], ["O", 0.211, 0.0131, 0.7448], ["O", 0.1182, 0.056, 0.6319], ["O", 0.8041, 0.9592, 0.9636], ["O", 0.298, 0.7611, 0.5893], ["Ti", 0.6885, 0.7762, 0.8565], ["O", 0.8639, 0.2159, 0.8272], ["Ti", 0.991, 0.5215, 0.5578], ["O", 0.1753, 0.5514, 0.5671], ["Ti", 0.5998, 0.2701, 0.8929], ["O", 0.9555, 0.6291, 0.7635], ["O", 0.0831, 0.2507, 0.8685], ["O", 0.4287, 0.5007, 0.498], ["O", 0.9686, 0.0576, 0.9031], ["O", 0.7208, 0.6614, 0.6177], ["O", 0.4884, 0.4056, 0.8815], ["O", 0.6185, 0.1055, 0.9866], ["Zr", 0.223, 0.9831, 0.6778], ["Zr", 0.3231, 0.1467, 0.7683], ["O", 0.987, 0.1987, 0.7285], ["O", 0.1604, 0.0528, 0.9641], ["O", 0.068, 0.4516, 0.7222], ["O", 0.5548, 0.7694, 0.5698], ["O", 0.5288, 0.7658, 0.9424], ["O", 0.0214, 0.4084, 0.8036], ["O", 0.3013, 0.8206, 0.6768], ["O", 0.6373, 0.624, 0.489], ["O", 0.8448, 0.3813, 0.6818], ["O", 0.7581, 0.0293, 0.6635], ["Ti", 0.4813, 0.4823, 0.6156], ["Ti", 0.3632, 0.1165, 0.5879], ["O", 0.7705, 0.7736, 0.5277], ["O", 0.7861, 0.9675, 0.5725], ["Ti", 0.3414, 0.0935, 0.8685], ["O", 0.3921, 0.2992, 0.7385], ["O", 0.3098, 0.4449, 0.9599], ["Ti", 0.8072, 0.6562, 0.7603], ["O", 0.3929, 0.5705, 0.719], ["O", 0.5941, 0.4702, 0.6603], ["Ti", 0.6241, 0.6486, 0.6643], ["Zr", 0.2061, 0.4263, 0.6178], ["O", 0.2902, 0.2079, 0.913], ["Ti", 0.9062, 0.9143, 0.9235], ["O", 0.1509, 0.6277, 0.823], ["O", 0.9245, 0.866, 0.6315], ["Ti", 0.8226, 0.12, 0.5525], ["O", 0.204, 0.5673, 0.654], ["Ti", 0.0878, 0.1925, 0.6075], ["O", 0.4591, 0.6313, 0.6337], ["O", 0.7745, 0.3105, 0.7615], ["O", 0.0438, 0.521, 0.5016], ["O", 0.8568, 0.3993, 0.9815], ["Ti", 0.3516, 0.3617, 0.9127], ["Ti", 0.2769, 0.6602, 0.6927], ["O", 0.3717, 0.3765, 0.6527], ["Ti", 0.6441, 0.1144, 0.6368], ["O", 0.818, 0.0523, 0.7459], ["O", 0.2417, 0.4443, 0.785], ["Ti", 0.2878, 0.4896, 0.5235], ["O", 0.7383, 0.0089, 0.8209], ["O", 0.9244, 0.9902, 0.5118], ["Ti", 0.8372, 0.9226, 0.7815], ["Ti", 0.6948, 0.6135, 0.5611], ["O", 0.7219, 0.1842, 0.5954], ["Ti", 0.388, 0.8177, 0.9193], ["O", 0.1937, 0.04, 0.8705], ["O", 0.882, 0.3688, 0.4745], ["O", 0.1027, 0.8665, 0.5471], ["O", 0.3255, 0.6967, 0.8863], ["O", 0.3367, 0.9843, 0.6202], ["O", 0.88, 0.4083, 0.8724], ["Ti", 0.8801, 0.9308, 0.6817], ["O", 0.372, 0.8678, 0.489], ["O", 0.1524, 0.1953, 0.7819], ["Zr", 0.5918, 0.4896, 0.8291], ["O", 0.3548, 0.4411, 0.5762], ["O", 0.4013, 0.0306, 0.8113], ["Ti", 0.437, 0.2499, 0.6801], ["O", 0.9613, 0.1661, 0.5723], ["O", 0.6403, 0.6295, 0.8639], ["O", 0.5627, 0.4405, 0.7638], ["O", 0.2389, 0.2248, 0.5885], ["O", 0.5652, 0.7931, 0.6705], ["O", 0.0028, 0.684, 0.5735], ["Zr", 0.691, 0.3985, 0.7109], ["Ti", 0.6395, 0.9002, 0.5583], ["Zr", 0.9347, 0.8517, 0.5649], ["O", 0.8368, 0.8267, 0.7274], ["O", 0.7669, 0.5261, 0.7975], ["O", 0.0319, 0.9756, 0.7023], ["O", 0.3486, 0.1157, 0.6948], ["O", 0.1183, 0.1376, 0.485], ["O", 0.5878, 0.9722, 0.5099], ["Ti", 0.1648, 0.3177, 0.8244], ["O", 0.6628, 0.5946, 0.9799], ["Ti", 0.0523, 0.0687, 0.7543], ["O", 0.5339, 0.1331, 0.8714], ["Zr", 0.8959, 0.2446, 0.893], ["O", 0.6031, 0.2373, 0.6858], ["Ti", 0.8627, 0.3886, 0.8151], ["Zr", 0.4436, 0.8262, 0.6214], ["Ti", 0.3969, 0.4622, 0.7603], ["O", 0.7623, 0.7726, 0.8018], ["O", 0.1046, 0.2933, 0.6557], ["O", 0.4773, 0.183, 0.6218], ["O", 0.3967, 0.9653, 0.8998], ["Ti", 0.7517, 0.1605, 0.7834], ["O", 0.0157, 0.251, 0.947], ["O", 0.3113, 0.8497, 0.9709], ["O", 0.9851, 0.9661, 0.7944], ["Ti", 0.1245, 0.1273, 0.9133], ["O", 0.2476, 0.4335, 0.8728], ["O", 0.2394, 0.3499, 0.5025], ["O", 0.6693, 0.3355, 0.8436], ["Ti", 0.5661, 0.0274, 0.8275], ["O", 0.7355, 0.2294, 0.9185], ["O", 0.4987, 0.2837, 0.9463], ["O", 0.0005, 0.808, 0.9513], ["O", 0.1337, 0.6193, 0.9794], ["Ti", 0.9923, 0.3343, 0.6983], ["O", 0.5928, 0.1339, 0.7815]]}, "structure_after_r2scan": {"lattice_angstrom": [[11.361, 0.0, 0.0], [0.0, 11.361, 0.0], [0.0, 0.0, 30.776]], "sites_fractional": [["Ge", 0.0068, 0.0283, 0.465], ["Ge", 0.2052, 0.244, 0.4599], ["Ge", 0.9691, 0.4767, 0.4507], ["Ge", 0.2763, 0.7653, 0.4579], ["Ge", 0.4329, 0.0053, 0.485], ["Ge", 0.774, 0.2629, 0.4544], ["Ge", 0.522, 0.5354, 0.4561], ["Ge", 0.719, 0.7449, 0.4675], ["Ge", 0.1169, 0.3768, 0.4081], ["Ge", 0.3656, 0.1303, 0.4228], ["Ge", 0.1185, 0.877, 0.4214], ["Ge", 0.3884, 0.6411, 0.4083], ["Ge", 0.6231, 0.3765, 0.4171], ["Ge", 0.8776, 0.121, 0.4106], ["Ge", 0.6028, 0.8996, 0.4219], ["Ge", 0.8614, 0.6356, 0.4176], ["Ge", 0.9974, 0.2472, 0.365], ["Ge", 0.2476, 0.9993, 0.3727], ["Ge", 0.9981, 0.7518, 0.3713], ["Ge", 0.2548, 0.5041, 0.3686], ["Ge", 0.4967, 0.2481, 0.3721], ["Ge", 0.7455, 0.9918, 0.3698], ["Ge", 0.5158, 0.765, 0.3664], ["Ge", 0.7471, 0.5017, 0.3695], ["Ge", 0.125, 0.125, 0.323], ["Ge", 0.375, 0.375, 0.323], ["Ge", 0.125, 0.625, 0.323], ["Ge", 0.375, 0.875, 0.323], ["Ge", 0.625, 0.125, 0.323], ["Ge", 0.875, 0.375, 0.323], ["Ge", 0.625, 0.625, 0.323], ["Ge", 0.875, 0.875, 0.323], ["Ge", 0.0, 0.0, 0.2769], ["Ge", 0.25, 0.25, 0.2769], ["Ge", 0.0, 0.5, 0.2769], ["Ge", 0.25, 0.75, 0.2769], ["Ge", 0.5, 0.0, 0.2769], ["Ge", 0.75, 0.25, 0.2769], ["Ge", 0.5, 0.5, 0.2769], ["Ge", 0.75, 0.75, 0.2769], ["Ge", 0.125, 0.375, 0.2307], ["Ge", 0.375, 0.125, 0.2307], ["Ge", 0.125, 0.875, 0.2307], ["Ge", 0.375, 0.625, 0.2307], ["Ge", 0.625, 0.375, 0.2307], ["Ge", 0.875, 0.125, 0.2307], ["Ge", 0.625, 0.875, 0.2307], ["Ge", 0.875, 0.625, 0.2307], ["Ge", 0.0, 0.25, 0.1846], ["Ge", 0.25, 0.0, 0.1846], ["Ge", 0.0, 0.75, 0.1846], ["Ge", 0.25, 0.5, 0.1846], ["Ge", 0.5, 0.25, 0.1846], ["Ge", 0.75, 0.0, 0.1846], ["Ge", 0.5, 0.75, 0.1846], ["Ge", 0.75, 0.5, 0.1846], ["Ge", 0.125, 0.125, 0.1384], ["Ge", 0.375, 0.375, 0.1384], ["Ge", 0.125, 0.625, 0.1384], ["Ge", 0.375, 0.875, 0.1384], ["Ge", 0.625, 0.125, 0.1384], ["Ge", 0.875, 0.375, 0.1384], ["Ge", 0.625, 0.625, 0.1384], ["Ge", 0.875, 0.875, 0.1384], ["Ge", 0.9971, 0.0033, 0.0916], ["Ge", 0.2485, 0.247, 0.0894], ["Ge", 0.0015, 0.5009, 0.0932], ["Ge", 0.2569, 0.7476, 0.0919], ["Ge", 0.4975, 0.9963, 0.0903], ["Ge", 0.7492, 0.2504, 0.094], ["Ge", 0.4964, 0.4995, 0.0917], ["Ge", 0.7541, 0.7498, 0.093], ["Ge", 0.1196, 0.3777, 0.0449], ["Ge", 0.3709, 0.1181, 0.0411], ["Ge", 0.1225, 0.8697, 0.0495], ["Ge", 0.3852, 0.6282, 0.0417], ["Ge", 0.6194, 0.3679, 0.0483], ["Ge", 0.8751, 0.1372, 0.0456], ["Ge", 0.6268, 0.8647, 0.046], ["Ge", 0.8835, 0.6303, 0.0471], ["Ge", 0.9601, 0.296, 0.9986], ["Ge", 0.2448, 0.9768, 1.0], ["Ge", 0.0309, 0.7304, 0.9991], ["Ge", 0.232, 0.5203, 0.0025], ["Ge", 0.5206, 0.2259, 0.9986], ["Ge", 0.7281, 0.0207, 0.0083], ["Ge", 0.5531, 0.7085, 0.9948], ["Ge", 0.7518, 0.4981, 0.0108], ["O", 0.2333, 0.6667, 0.5012], ["O", 0.5595, 0.8727, 0.8417], ["Ti", 0.2734, 0.5805, 0.8489], ["Ti", 0.0894, 0.5464, 0.7688], ["O", 0.8034, 0.8305, 0.8869], ["O", 0.5556, 0.9682, 0.6047], ["O", 0.8157, 0.5343, 0.5495], ["O", 0.7403, 0.1881, 0.5029], ["Ti", 0.1645, 0.7256, 0.555], ["O", 0.7035, 0.5889, 0.7121], ["O", 0.0272, 0.3946, 0.5863], ["O", 0.4064, 0.548, 0.8125], ["O", 0.3079, 0.2331, 0.8253], ["O", 0.3725, 0.0833, 0.531], ["O", 0.5758, 0.4987, 0.5687], ["O", 0.1683, 0.6591, 0.7356], ["O", 0.1949, 0.0107, 0.7416], ["O", 0.1081, 0.0593, 0.6286], ["O", 0.7969, 0.9622, 0.9621], ["O", 0.286, 0.7592, 0.5867], ["Ti", 0.6801, 0.7767, 0.8543], ["O", 0.8549, 0.2134, 0.8257], ["Ti", 0.9789, 0.5227, 0.555], ["O", 0.1632, 0.5523, 0.5654], ["Ti", 0.593, 0.2684, 0.8916], ["O", 0.9448, 0.6269, 0.7633], ["O", 0.0748, 0.2483, 0.8683], ["O", 0.4161, 0.4972, 0.4947], ["O", 0.9631, 0.0537, 0.9015], ["O", 0.7076, 0.6573, 0.6167], ["O", 0.4802, 0.4034, 0.8802], ["O", 0.6128, 0.1053, 0.986], ["Zr", 0.2084, 0.9775, 0.675], ["Zr", 0.3059, 0.1434, 0.7654], ["O", 0.9798, 0.199, 0.7244], ["O", 0.1554, 0.0553, 0.9634], ["O", 0.0498, 0.4517, 0.7205], ["O", 0.5458, 0.7647, 0.5677], ["O", 0.5201, 0.7661, 0.9429], ["O", 0.0098, 0.4063, 0.8033], ["O", 0.2891, 0.8147, 0.6748], ["O", 0.6263, 0.6229, 0.4877], ["O", 0.8282, 0.3756, 0.6789], ["O", 0.7429, 0.0261, 0.6624], ["Ti", 0.4698, 0.4798, 0.6128], ["Ti", 0.3422, 0.1137, 0.5865], ["O", 0.7599, 0.7726, 0.5256], ["O", 0.7742, 0.966, 0.5698], ["Ti", 0.3356, 0.0905, 0.8666], ["O", 0.3791, 0.2946, 0.736], ["O", 0.3011, 0.4437, 0.9591], ["Ti", 0.7958, 0.6511, 0.7586], ["O", 0.3848, 0.5659, 0.7173], ["O", 0.5809, 0.4665, 0.6585], ["Ti", 0.611, 0.6427, 0.663], ["Zr", 0.1945, 0.4266, 0.6149], ["O", 0.2871, 0.2052, 0.9107], ["Ti", 0.8978, 0.9121, 0.9228], ["O", 0.1445, 0.6203, 0.822], ["O", 0.9114, 0.8653, 0.6287], ["Ti", 0.809, 0.1185, 0.5491], ["O", 0.1925, 0.5637, 0.6534], ["Ti", 0.0733, 0.1953, 0.6047], ["O", 0.446, 0.6277, 0.6312], ["O", 0.7672, 0.3092, 0.7597], ["O", 0.0342, 0.5245, 0.4995], ["O", 0.85, 0.4009, 0.9811], ["Ti", 0.3456, 0.3597, 0.9126], ["Ti", 0.2664, 0.6554, 0.6919], ["O", 0.3585, 0.3728, 0.6498], ["Ti", 0.629, 0.1094, 0.6343], ["O", 0.8269, 0.0488, 0.743], ["O", 0.2265, 0.4328, 0.781], ["Ti", 0.2758, 0.4914, 0.5207], ["O", 0.7351, 0.0045, 0.8165], ["O", 0.9144, 0.9915, 0.5097], ["Ti", 0.8332, 0.9153, 0.7794], ["Ti", 0.6817, 0.6139, 0.5592], ["O", 0.705, 0.1787, 0.5927], ["Ti", 0.3793, 0.8175, 0.9203], ["O", 0.188, 0.0374, 0.8692], ["O", 0.879, 0.3654, 0.4735], ["O", 0.0915, 0.867, 0.5448], ["O", 0.3163, 0.6953, 0.8878], ["O", 0.3236, 0.9786, 0.6185], ["O", 0.8713, 0.4042, 0.8719], ["Ti", 0.8663, 0.9277, 0.6792], ["O", 0.363, 0.8662, 0.4881], ["O", 0.1355, 0.1888, 0.7813], ["Zr", 0.579, 0.4887, 0.828], ["O", 0.3435, 0.4435, 0.5738], ["O", 0.3946, 0.0321, 0.8075], ["Ti", 0.4221, 0.2457, 0.6773], ["O", 0.9449, 0.1683, 0.5704], ["O", 0.6252, 0.6322, 0.8615], ["O", 0.549, 0.435, 0.7633], ["O", 0.2241, 0.23, 0.5859], ["O", 0.5502, 0.7871, 0.6694], ["O", 0.9912, 0.6852, 0.5705], ["Zr", 0.6772, 0.3926, 0.7089], ["Ti", 0.6274, 0.8982, 0.5562], ["Zr", 0.9229, 0.8522, 0.5622], ["O", 0.8245, 0.8223, 0.7247], ["O", 0.7547, 0.524, 0.7966], ["O", 0.0204, 0.9719, 0.6982], ["O", 0.3322, 0.1127, 0.692], ["O", 0.11, 0.1371, 0.4837], ["O", 0.5724, 0.9765, 0.51], ["Ti", 0.1551, 0.3131, 0.8224], ["O", 0.6567, 0.5956, 0.9802], ["Ti", 0.0358, 0.0639, 0.7509], ["O", 0.5279, 0.1335, 0.8675], ["Zr", 0.8894, 0.2407, 0.892], ["O", 0.5883, 0.2341, 0.6832], ["Ti", 0.8505, 0.3871, 0.8146], ["Zr", 0.4318, 0.8215, 0.6198], ["Ti", 0.3834, 0.4569, 0.7587], ["O", 0.756, 0.7678, 0.8001], ["O", 0.093, 0.2961, 0.653], ["O", 0.461, 0.1767, 0.6193], ["O", 0.3926, 0.9608, 0.8964], ["Ti", 0.7526, 0.1562, 0.7799], ["O", 0.0047, 0.2476, 0.9465], ["O", 0.3034, 0.8545, 0.9706], ["O", 0.9816, 0.9538, 0.792], ["Ti", 0.117, 0.1241, 0.9119], ["O", 0.242, 0.4298, 0.8716], ["O", 0.2259, 0.3512, 0.5016], ["O", 0.6624, 0.3383, 0.8429], ["Ti", 0.5588, 0.0285, 0.8228], ["O", 0.7281, 0.2262, 0.9168], ["O", 0.4937, 0.2828, 0.9456], ["O", 0.9922, 0.8082, 0.9516], ["O", 0.1291, 0.6206, 0.9791], ["Ti", 0.9787, 0.3344, 0.6949], ["O", 0.5938, 0.1312, 0.7772]]}, "definitions": "The barrier for holes is the channel's valence edge less the insulator's, and that for electrons is the insulator's conduction edge less the channel's. By our own rule, the glass's valence edge passes over one filled level for every 20 anions, which in oxides usually puts it 0.2 to 0.7 eV under the highest, and with nitrogen can put it further. Its conduction edge passes over up to as many empty levels that are spread over fewer than ten atoms.", "run_times": ["r²SCAN and HSE06 on the channel's crystal in our DFT code (8 atoms): 44 s on 16 vCPUs (Intel Xeon).", "melt, quench and vibrations of the glass with PET-MAD, 6 runs (105 atoms): 916 to 2,461 s each on 4 vCPUs (AMD EPYC, Intel Xeon).", "r²SCAN relaxation of the glass in our DFT code, 6 runs (105 atoms): 199 to 940 s each on 16 vCPUs (AMD EPYC, Intel Xeon).", "levels of the glass in our DFT code, once with HSE06 and twice with dielectric-dependent PBE0, 6 runs (105 atoms): 274 to 733 s each on 16 vCPUs (AMD EPYC, Intel Xeon).", "melt and quench of the insulator on the channel with PET-MAD, 10 runs (224 atoms): 957 to 1,257 s each on 16 vCPUs (AMD EPYC).", "r²SCAN relaxation of the stack in our DFT code, 10 runs (224 atoms): 175 to 385 s each on 16 vCPUs (AMD EPYC, Intel Xeon)."]}